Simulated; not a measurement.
{"formula": "C4H8F4MoN2O4Zn", "space_group": "P3_121", "property": "Bader charges", "method": {"name": "r²SCAN+rVV10, with Bader's analysis of the density", "program": "our DFT code", "known_error": "In our tests on over 100 crystals, our DFT code's and VASP's mean charges of an element differed by 0.01 e in the median, and by about 0.3 e at most, in perchlorates, where our DFT code's match a calculation with all the electrons."}, "notes": ["Sites are numbered by element in the order of the structure's list, and are given only where an element's atoms differ by 0.05 e or more.", "A Bader charge is not an oxidation state: in a salt it's usually smaller, and in an alloy it also counts how the atoms share the space.", "Our own script averages the atoms' charges, and gives any maximum of the density on a bond between two like atoms of a non-metal or metalloid to those atoms.", "The remaining notes are on the crystal's structure and ground state.", "The gap in r²SCAN+rVV10 is typically 20 to 30% too narrow, by our tests."], "values": {"mean_charges_e": {"N": -1.31, "H": 0.4, "Zn": 1.44, "Mo": 2.95, "C": 0.55, "O": -1.07, "F": -0.73}, "charges_of_unlike_sites_e": {"H1": 0.65, "H2": 0.16, "H3": 0.14, "H4": 0.65, "O1": -1.25, "O2": -0.89, "F1": -0.76, "F2": -0.69}, "mean_basin_volumes_Å3": {"N": 13.4, "H": 3.3, "Zn": 8.9, "Mo": 8.7, "C": 10.1, "O": 17.2, "F": 14.2}}, "structure": {"cell": {"a": 7.169, "c": 16.018}, "sites": [["N", "3a", 0.0737, 0, "1/3"], ["N", "3a", 0.4623, 0, "1/3"], ["H", "6c", 0.0534, 0.3669, 0.4062], ["H", "6c", 0.0396, 0.8896, 0.4555], ["H", "6c", 0.1063, 0.4958, 0.7888], ["H", "6c", 0.1638, 0.5361, 0.9401], ["Zn", "3a", 0.7689, 0, "1/3"], ["Mo", "3b", 0.4612, 0, "5/6"], ["C", "6c", 0.0587, 0.3944, 0.734], ["C", "6c", 0.0593, 0.2009, 0.7341], ["O", "6c", 0.103, 0.3815, 0.9334], ["O", "6c", 0.1665, 0.6915, 0.1131], ["F", "6c", 0.1556, 0.8433, 0.7805], ["F", "6c", 0.1933, 0.5082, 0.2577]], "relaxed_in": "r²SCAN+rVV10", "starting_structure": "a measured one from the Crystallography Open Database"}, "ground_state": {"method": "r²SCAN+rVV10", "program": "our DFT code", "energy_above_hull_meV_per_atom": 142, "magnetic_order": "none"}, "run_times": {"this_property": ["Our DFT code, r²SCAN+rVV10 single point with Bader charges (72 atoms, 81 k-points): 51 s on 16 vCPUs (AMD EPYC)."]}}